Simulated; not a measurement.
{"formula": "TaMnFe4", "space_group": "F-43m", "property": "magnetic moments under pressure", "method": {"name": "r²SCAN, from cells of slightly less and more volume with the shape and atoms relaxed, at 0 K", "program": "dft", "known_error": "In our tests of r²SCAN on three strongly magnetic metals, the net moment's fall with pressure was within 12% of the measured one in two of them, but three times too small in YFe₂, and in 29 crystals whose d ln m/d ln V was 1 or more, another meta-GGA found no magnetic order in half, and typically differed by a factor of two in the rest."}, "notes": ["The values leave out spin–orbit coupling.", "The remaining notes are on the crystal's structure and ground state.", "The magnetic orders were compared without spin–orbit coupling, which is strong on Ta, and can change which is lowest.", "r²SCAN can give a metal moments that are too large, or that the real one lacks, and can choose the wrong order."], "values": {"log_moment_slope_with_log_volume": 0.92, "hydrostatic_bulk_modulus_GPa": 175}, "structure": {"cell": {"a": 6.78}, "sites": [["Ta", "4a", 0, 0, 0], ["Mn", "4c", 0.25, 0.25, 0.25], ["Fe", "16e", 0.6244, 0.6244, 0.6244]], "relaxed_in": "r²SCAN", "starting_structure": "a calculated one from the Alexandria database"}, "ground_state": {"method": "r²SCAN", "program": "dft", "energy_above_hull_meV_per_atom": 0, "magnetic_order": "ferrimagnetic"}, "notes_on_the_results": {"notes": ["With 2% less and more volume (steps of 0.02 in ln V), and the shape and atoms relaxed, in the same magnetic order, the pressure changes by +3.67 and −3.35 GPa, which is a bulk modulus of 175 GPa.", "The integral of the spin density's size, which is 2.56 μB per atom, changes by −1.85% when squeezed and by +1.81% when stretched, so d ln m/d ln V is 0.92. The net moment changes by −0.106 and +0.103 μB per formula unit."]}, "run_times": {"this_property": ["r²SCAN relaxation in a fixed cell, 3 runs (6 atoms, 11×11×11 k-mesh, spin-polarised): from 8 s (2 steps) to 11 s (3 steps) on 16 vCPUs (AMD EPYC), summing to 30 s."]}}